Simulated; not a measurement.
{"formula": "AgInS2", "space_group": "I-42d", "property": "orbital make-up of the electronic states", "method": {"name": "r²SCAN, with Löwdin's projections of the states", "program": "our DFT code", "known_error": "In our tests on 61 crystals, our DFT code and VASP agreed within 0.05 eV on a centre and 1 point on a share nine times in ten, but another choice of orbitals often changes a share by 10 to 60% of itself, and typically moves a centre by 0.1 eV, or by 0.3 for an early metal's d and 0.7 for a metal's p."}, "notes": ["Our DFT code projects the states on free atoms' orbitals, made orthogonal by Löwdin's method, and our own script averages over energy, so counts and shares are approximate.", "A shell's centre is the mean energy of the middle 80% of its filled states, over all its element's atoms, and its marks are the means around their 10% and 90% points. Its count includes its share of the bonds, so a formally empty shell has one too.", "Energies are from the valence-band top, and states are counted down to −12 eV, or −17 for In 5s, In 5p and S 3p. A shell may have gaps between its marks, so its centre is a mean and needn't be a level. Weight in a distant band can pull a mark far out, and the centre too.", "The shares of the highest filled and the lowest empty state are means over any states that are degenerate with them. Those within 0.3 eV can differ, since a flatter band nearby can outweigh that state.", "These states are calculated without spin–orbit coupling, which would split In 5p.", "The remaining notes are on the crystal's structure and ground state.", "r²SCAN puts Cu's and Ag's filled d levels too high, so such a compound's gap is typically 0.6 to 1.1 eV too narrow, and can close."], "caution": "Some of these results are doubtful; see the notes after them.", "values": {"filled_shells": {"Ag 4d": {"electrons_per_atom": 9.8, "centre_eV": -2.89, "lower_mark_eV": -4.1, "upper_mark_eV": -1.1}, "In 5s": {"electrons_per_atom": 0.9, "centre_eV": -6.73, "lower_mark_eV": -13.2, "upper_mark_eV": -3.6}, "In 5p": {"electrons_per_atom": 1.5, "centre_eV": null, "lower_mark_eV": null, "upper_mark_eV": -1.7}, "S 3p": {"electrons_per_atom": 4.8, "centre_eV": -2.96, "lower_mark_eV": -5.3, "upper_mark_eV": -0.7}}, "shares_within_0.3_eV_of_the_valence_band_top_percent": {"S 3p": 65, "Ag 4d": 30, "In 5p": 1, "the rest": 3}, "shares_within_0.3_eV_of_the_conduction_band_bottom_percent": {"In 5s": 29, "S 3p": 18, "Ag 4d": 2, "the rest": 51}, "shares_of_the_highest_filled_state_percent": {"S 3p": 68, "Ag 4d": 29, "the rest": 2}, "shares_of_the_lowest_empty_state_percent": {"In 5s": 32, "S 3p": 8, "the rest": 60}}, "structure": {"cell": {"a": 5.898, "c": 11.327}, "sites": [["Ag", "4a", 0, 0, 0], ["In", "4b", 0, 0, 0.5], ["S", "8d", 0.2619, 0.25, 0.125]], "relaxed_in": "r²SCAN", "starting_structure": "a measured one from the Crystallography Open Database"}, "ground_state": {"method": "r²SCAN", "program": "our DFT code", "energy_above_hull_meV_per_atom": 0, "magnetic_order": "none"}, "notes_on_the_results": {"notes": ["Part of In 5p lies far down, among the s bands, which pull its lower mark down to −12.9 eV, and can pull its centre too, which comes out at −5.95 eV, so neither is given as a value.", "The rest of the states lies in shells that aren't named, such as most elements' outer s, or in no orbital, as between the atoms. At the conduction-band bottom it is so large that the named shells are a poor description. Most metals' empty p shells aren't projected on, so their neighbours' counts and shares take in part of that weight."]}, "run_times": {"this_property": ["Our DFT code, r²SCAN single point with density of states (8 atoms, 6×6×6 k-mesh, 11×11×11 k-mesh for the density of states): 11 s on 16 vCPUs (AMD EPYC)."]}}